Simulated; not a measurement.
{"formula": "Ba8AgAu2P", "space_group": "P2/m", "property": "orbital make-up of the electronic states", "method": {"name": "r²SCAN, with Löwdin's projections of the states", "program": "our DFT code", "known_error": "In our tests on 61 crystals, our DFT code and VASP agreed within 0.05 eV on a centre and 1 point on a share nine times in ten, but another choice of orbitals often changes a share by 10 to 60% of itself, and typically moves a centre by 0.1 eV, or by 0.3 for an early metal's d and 0.7 for a metal's p."}, "notes": ["Our DFT code projects the states on free atoms' orbitals, made orthogonal by Löwdin's method, and our own script averages over energy, so counts and shares are approximate.", "The values leave out spin–orbit coupling."], "caution": "The crystal's structure or ground state is in some doubt; see the notes after the results.", "structure": {"cell": {"a": 7.737, "b": 9.569, "c": 7.96, "beta": 90.68}, "sites": [["Ba", "2m", 0.2806, 0, 0.3296], ["Ba", "2n", 0.2689, 0.5, 0.306], ["Ba", "4o", 0.2221, 0.262, 0.8203], ["Ag", "1a", 0, 0, 0], ["Au", "2l", 0.5, 0.2565, 0.5], ["P", "1b", 0, 0.5, 0]], "relaxed_in": "r²SCAN", "starting_structure": "a calculated one from the Alexandria database"}, "values": {"filled_shells": null, "shares_at_the_fermi_level_percent": null}, "ground_state": {"method": "r²SCAN", "program": "our DFT code", "energy_above_hull_meV_per_atom": 35, "magnetic_order": "ferromagnetic", "kind_of_order_is_decided_in_this_method": false}, "notes_on_the_results": {"notes": ["A run for this analysis departs from the ground state's: a moment differs by 0.51 μB. So one of the two isn't converged, or they are in different states. For that reason its figures, which follow, don't count as the crystal's values. Filled states per atom, of the shells that this analysis covers, with their centre, and in brackets their mean energies around the 10% and the 90% mark: Ba 5p, 6.0 electrons at −14.57 eV (−14.74 to −14.39); Ag 4d, 9.9 electrons at −5.18 eV (−5.24 to −5.13); Au 5d, 9.9 electrons at −4.79 eV (−4.87 to −4.72); P 3p, 5.1 electrons at −2.04 eV (−2.38 to −1.17). Energies are from the Fermi level, and states are counted down to −12 eV, or −17 for Ba 5p and P 3p. A shell may have gaps between its marks, and a little weight in a distant band can pull either one far out.", "A run for this analysis departs from the ground state's: a moment differs by 0.51 μB. So one of the two isn't converged, or they are in different states. For that reason its figures, which follow, don't count as the crystal's values. States at the Fermi level, per eV and per atom of each element: Ba 5d 0.678, Ag 4d 0.014, Au 5d 0.014 and P 3p 0.182. So the states there are 67% Ba 5d, 2% P 3p and 30% in other orbitals. The d shell of Ba is wide enough to take in part of its neighbours' states, so its share can be too high. All the states, of both spins, per eV and atom: 0.672 at the Fermi level. Below it they average 0.612 over 0.3 eV and 0.555 over 1.5 eV, and above it 0.799 and 1.388. Within 1.5 eV of the Fermi level, and averaged over about 0.1 eV, that density is highest (1.93) at +0.65 eV. Unaveraged, it is under 0.002, as in a gap or a very light band, from about −1.82 to −1.27 eV.", "The remaining notes are on the crystal's structure and ground state.", "The magnetic order is undecided, since no order with opposed spins was tried. DFT often gives a metal weak moments that the real one lacks, so this one's may not be real."]}, "run_times": {"this_property": ["Our DFT code, r²SCAN single point with density of states, 4 runs (12 atoms, 567-point k-mesh for the density of states, spin-polarised): from 7.0 min (100 k-points) to 15 min (294 k-points) on 16 vCPUs (AMD EPYC), summing to 44 min.", "Of these, the runs added for the analysis of the shells (methods run: r²SCAN) used 5.9 vCPU-hours.", "Of these, the runs added for the analysis of the Fermi level (methods run: r²SCAN) used 5.9 vCPU-hours.", "A calculation may also rest on runs that weren't added for it."]}}